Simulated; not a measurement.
{"formula": "HgIn2S4", "space_group": "Fd-3m", "property": "the band gap in the modified Becke–Johnson potential, a semilocal stand-in for a hybrid", "method": {"name": "the mBJ potential, starting from the crystal as relaxed in r²SCAN", "program": "VASP 6.6.1", "run_in": "mBJ", "in_general": "Tran and Blaha's potential (2009) is made for gaps. It is self-consistent on the ground state's structure and magnetic order, without spin–orbit coupling. In our tests against measured gaps, it erred by 0.2 eV without bias for 29 common s–p semiconductors, where r²SCAN was 0.55 too low. mBJ averaged 0.7 too low for wide-gap insulators, 0.4 for empty d shells and 1.3 for copper(I). Open d shells can be far off. VASP gives the potential and its levels, and our own scripts find the band edges.", "caveats": ["The authors of mBJ fitted its two parameters to the measured band gaps of 23 solids, and this crystal may have been among them."]}, "values": {"band_gap_in_mBJ_in_eV": 1.64, "excess_of_the_least_direct_gap_over_the_band_gap_in_mBJ_in_eV": 0.21}, "structure": {"origin_choice": 2, "cell": {"a": 10.943}, "sites": [["Hg", "8a", 0.125, 0.125, 0.125], ["In", "16d", 0.5, 0.5, 0.5], ["S", "32e", 0.2601, 0.2601, 0.2601]], "relaxed_in": "r²SCAN", "starting_structure": "a measured one from the Crystallography Open Database"}, "notes_on_the_results": {"notes": ["Band gap in mBJ, by VASP, on the structure that r²SCAN gave: 1.64 eV, indirect, from a point near k = (0.56, 0.56, 0.06) to Γ. The least direct gap is 1.85 eV, at Γ. Here k is in the reciprocal axes of the conventional cell.", "The potential's strength c, which follows from the cell's mean of |∇ρ|/ρ, is 1.28. Becke and Johnson's own potential has c = 1.", "Band gap in r²SCAN itself, by our DFT code in the ground state: 0.93 eV, indirect, from a point near k = (0.56, 0.56, 0) to Γ."]}, "run_times": {"this_calculation": ["VASP, mBJ ground state and band-edge search (14 atoms, 4×4×4 k-mesh): 14 min on 16 vCPUs (Intel Xeon)."]}}